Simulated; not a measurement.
{"formula": "Cu6TaNbSe8", "space_group": "F-43m", "property": "point defect", "of": {"defect": "Ta on Nb's site"}, "method": {"name": "HSE06 supercell at one k-point, with the atoms held where r²SCAN left them after a search in PBEsol, and corrected for its size", "program": "VASP 6.6.1, with our DFT code for the band gap and the permittivities, and pydefect 0.10.1 for the correction"}, "notes": ["VASP then ran HSE06 on one of the defect's structures and on the perfect cell, with the atoms held. Those are the states that were stable in r²SCAN or might become so, with any other spin that lay lowest in PBEsol but that neither of the two could hold, and the hybrid hasn't tested any other charge. The valence-band top is the perfect cell's highest level, moved by r²SCAN's step from its k-point to the true top, and the gap of 2.3 eV is HSE06's by our DFT code. These values leave out spin–orbit coupling, which narrows the ground state's gap by 0.02 eV.", "Where Ta has a partly filled d or f shell, its levels are less sure, since its structures and spins come from semilocal functionals, and a hybrid too can misplace such a shell.", "An electron that might trap itself beside it wasn't sought. Only the nearest neighbours are listed, so longer bonds may be left out.", "The remaining notes are on the crystal's structure and ground state.", "r²SCAN puts Cu's and Ag's filled d levels too high, so such a compound's gap is typically 0.6 to 1.1 eV too narrow, and can close."], "structure": {"cell": {"a": 11.33}, "sites": [["Cu", "24f", 0.2503, 0, 0], ["Ta", "4a", 0, 0, 0], ["Nb", "4b", 0.5, 0.5, 0.5], ["Se", "16e", 0.1245, 0.1245, 0.1245], ["Se", "16e", 0.6247, 0.6247, 0.6247]], "relaxed_in": "r²SCAN", "starting_structure": "a calculated one from the Materials Project"}, "values": {"host_band_gap_eV": 2.3, "stable_charges": [0], "transition_levels": []}, "ground_state": {"method": "r²SCAN", "program": "our DFT code", "energy_above_hull_meV_per_atom": 0, "magnetic_order": "none"}, "notes_on_the_results": {"notes": ["Charges from +2 to −2 were calculated, in a supercell of 64 atoms whose images lie 11.3 Å apart. There, at one mean-value k-point, away from Γ, VASP relaxed 15 defect structures with PBEsol, and then, with r²SCAN, the best at each charge that the defect held. A relaxation stops, often at its first step in the second functional, once it is predicted to gain under 4 meV more in the first or 8 meV in the second, and that gain is counted. One that runs out of steps may have up to 50 meV left. The size correction (after Kumagai and Oba) uses a static permittivity of 7.0.", "The defect is neutral at every Fermi level, with no level found in the gap. No positive state was found to be stable in the gap. No negative state was found to be stable in the gap.", "Counting from the valence-band top, the study from r²SCAN's energies, in the same gap, has no level in the gap.", "At a charge of 0, it has 4 Se at 2.45 Å and 6 Cu at 2.83 Å, where Nb had 4 Se at 2.45 Å and 6 Cu at 2.83 Å."], "on_the_method": {"known_error": "This sort of defect wasn't checked systematically, but donors' levels deeper than 0.1 eV were 0.3 eV from measured ones on average, and anion vacancies' 0.5 eV."}}, "run_times": {"this_property": ["Our DFT code, r²SCAN single point (16 atoms, 3×3×3 k-mesh): 14 s on 4 vCPUs (AMD EPYC).", "Our DFT code, HSE06 single point with band energies (16 atoms, 3×3×3 k-mesh, bands at 1 k-point): 56 s on 16 vCPUs (AMD EPYC).", "Our DFT code, r²SCAN single point with band energies (16 atoms, 4×4×4 k-mesh, bands at 4 k-points): 25 s on 4 vCPUs (AMD EPYC).", "Our DFT code, r²SCAN DFPT Γ-point phonons, permittivity and Born charges with their ground state (16 atoms, 4×4×4 k-mesh, further k-points of its own for the field's response): 63 s on 16 vCPUs (AMD EPYC).", "pydefect, finite-size charge corrections, 13 runs: 2 to 4 s each on 4 vCPUs, summing to 32 s.", "Its runs, timed or not, include those on the perfect crystal, and the semilocal search for the defect's structures."]}}